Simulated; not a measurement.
{"formula": "AlAsO4", "space_group": "P3_121", "property": "point defect", "of": {"defect": "N on O's site", "site": ["O", "6c", 0.1178, 0.7138, 0.7866]}, "method": {"name": "r²SCAN supercell at one k-point, searched from several starting structures in PBEsol, corrected for its size, and set against HSE06's band edges", "program": "VASP 6.6.1, with our DFT code for the band edges and the permittivity, and pydefect 0.10.1 for the correction", "known_error": "Twenty-four acceptors' levels were 0.26 eV from measured ones on average, and mostly too deep; formation energies were 0.5 eV off for Schottky and Frenkel pairs, nearly all in halides, and a like calculation of neutral oxygen vacancies was 0.8 eV off."}, "notes": ["N₂ and O₂ are taken as no richer than at 1000 K and 1 bar, and all else is at 0 K.", "Each charge's spin was chosen in PBEsol, at a k-point that splits degenerate levels, so a higher one may be the true one. Only the nearest neighbours are listed, so longer bonds may be left out. HSE06 often makes so wide a gap too narrow, by a few tenths of an eV or, in the widest, by over 2 eV, so levels may lie further from one edge or both than is given, and one just inside the true gap may be missed. The edges' error also passes into the formation energies of charged states, and of those with a shallow or localised carrier.", "The remaining notes are on the crystal's structure and ground state.", "The gap in r²SCAN is typically 20 to 30% too narrow, by our tests."], "caution": "Some of these results are doubtful; see the notes after them.", "values": {"host_band_gap_eV": 6.28, "stable_charges": [1, 0, -1], "transition_levels": [{"charges": "+1/0", "above_valence_band_eV": 1.45, "below_conduction_band_eV": 4.83}, {"charges": "0/-1", "above_valence_band_eV": 3.67, "below_conduction_band_eV": 2.61}], "formation_energy_with_fermi_level_at_valence_band_top_eV": {"+1": 2.78, "0": 4.24, "-1": 7.91}, "formation_energy_with_fermi_level_in_mid_gap_eV": 4.24, "growth_for_these_energies": {"favours_the_defect": "most", "chemical_potentials_from_elements_at_0_K_eV": {"N": -1.03, "O": -1.57}, "in_equilibrium_with": ["N₂ gas at 1000 K and 1 bar", "solid AlAsO₃ from Alexandria"]}, "unpaired_electrons": {"+1": 2, "0": 1, "-1": 0}, "capture_of_a_carrier": {"charge_before": -1, "captures": "hole", "zero_phonon_line_eV": 3.67, "relaxation_energy_eV": 1.2, "mean_phonon_energy_meV": 79, "huang_rhys_factor": 15.1, "classical_barrier_to_nonradiative_capture_eV": 1.28, "emission_peak_if_radiative_eV": 2.47, "emission_width_at_300_K_eV": 0.76}}, "structure": {"cell": {"a": 5.035, "c": 11.265}, "sites": [["Al", "3a", 0.4576, 0, "1/3"], ["As", "3b", 0.4557, 0, "5/6"], ["O", "6c", 0.1087, 0.7019, 0.2809], ["O", "6c", 0.1178, 0.7138, 0.7866]], "relaxed_in": "r²SCAN", "starting_structure": "a measured one from the Crystallography Open Database"}, "ground_state": {"method": "r²SCAN", "program": "our DFT code", "energy_above_hull_meV_per_atom": 0, "magnetic_order": "none"}, "notes_on_the_results": {"notes": ["Charges from +1 to −1 were calculated, in a supercell of 72 atoms whose images lie 10.1 Å apart. There, at one k-point, VASP relaxed nine defect structures with PBEsol, and then, with r²SCAN, the best at each charge that the defect held. A relaxation stops, often at its first step in the second functional, once it is predicted to gain under 4 meV more in the first or 8 meV in the second, and that gain is counted. One that runs out of steps may have up to 50 meV left. The size correction (after Kumagai and Oba) uses a static permittivity of 4.9 to 5.0 by axis. Of two sites it is on the one that is lowest at a charge of −1, by 0.02 eV in PBEsol. Its other charges were started only there, and on another site its levels may differ.", "Aligned by the mean electrostatic potential, HSE06's valence-band top lies 0.87 eV below r²SCAN's, and its conduction-band bottom 0.40 eV above r²SCAN's, whose gap is 5.01 eV with the supercell's settings. Unless it is said below, a deep level stays put while those edges move, so its depth changes by that edge's shift.", "At a charge of −1, it has 1 As at 1.68 Å and 1 Al at 1.77 Å, where O had 1 As at 1.67 Å and 1 Al at 1.75 Å, and lies 0.3 Å off the site. At a charge of 0, with one unpaired electron and 84% of the atoms' spin on one N, it has 1 As at 1.76 Å and 1 Al at 1.86 Å, where O had 1 As at 1.67 Å and 1 Al at 1.75 Å. At a charge of +1, with two unpaired electrons and 82% of the atoms' spin on one N, it has 1 As at 1.86 Å and 1 Al at 1.96 Å, where O had 1 As at 1.67 Å and 1 Al at 1.75 Å.", "At a charge of −1 the defect can capture a hole from the valence-band top, which frees 3.67 eV. The atoms then move, by 2.2 amu^½ Å in mass-weighted distance, and give 1.20 eV to phonons, so the emission peaks at 2.47 eV. Of that relaxation, 0.36 eV is the correction for the cell's size, mostly for the ions' polarisation beyond it. The motion and its forces are only those within the cell. By the forces that set off that motion, the phonons' mean energy is 79 meV, and so the Huang–Rhys factor is 15. That makes the band 0.72 eV wide at half its height in the cold, and 0.76 eV at 300 K. The two states' parabolas cross 1.3 eV up, which is the classical barrier to capture without light. Any error in HSE06's gap passes into these energies. Stiff modes rule the phonons' mean energy, so the Huang–Rhys factor is a lower bound. The hole is taken from its band's edge, though by this method it first traps itself in this crystal, by 0.84 eV, which would lower the zero-phonon line by as much. In our tests in GaN, this method's emission peaks were 0.15 to 0.9 eV too low."]}, "run_times": {"this_property": ["Our DFT code, r²SCAN single point (18 atoms, 50 k-points): 6 s on 4 vCPUs (Intel Xeon).", "Our DFT code, HSE06 single point with band energies (18 atoms, 36 k-points, bands at 1 k-point): 31 s on 16 vCPUs (Intel Xeon).", "Our DFT code, r²SCAN single point with band energies (18 atoms, 72 k-points, bands at 4 k-points): 9 s on 4 vCPUs (Intel Xeon).", "Our DFT code, r²SCAN DFPT Γ-point phonons, permittivity and Born charges with their ground state (18 atoms, 50 k-points, 72-point k-mesh for the field's response in a reduced basis): 7.9 min on 16 vCPUs (Intel Xeon).", "pydefect, finite-size charge corrections, 9 runs: 2 to 4 s each on 4 vCPUs (Intel Xeon), summing to 23 s.", "Its runs, timed or not, include those on the perfect crystal, and any on an element, but not those behind its hull of competing phases."]}}